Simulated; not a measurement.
{"formula": "ThGaAl", "space_group": "P-6m2", "property": "relaxed structure and formation energy", "method": {"name": "r²SCAN", "program": "our DFT code", "known_error": "On alloys and other crystals with few anions or none in our tests, it missed measured formation enthalpies by 0.05 eV per atom and volumes by 1.5% on average. Its competing phases and elements may have used any of our builds. Put on one zero, their energies agreed within 0.13 meV per atom in nine of ten, but about one magnetic run in fifty ended in another state."}, "notes": ["A learned potential took the relaxation's first steps, and DFT finished it. No distortion of lower symmetry was looked for, except any that an order of spins or orbitals brings, so the crystal may be unstable against one.", "The values with spin–orbit coupling rest on a further run, with no atom moved. All the others leave it out. In our tests on ThN and ThTe, the coupling raised the formation energy by 0.01 eV per atom in our DFT code, but by 0.06 and 0.03 in VASP.", "The hull is built from a list of measured and predicted phases of these elements, in the same method. Most of those were relaxed by a learned potential and then loosely by DFT, which in a few left the potential's cell as it was.", "In our tests the cohesive energies of Th to Cm missed by up to 1 eV per atom.", "The states at the Fermi level are averaged over about 0.1 eV.", "The formation energy is relative to fcc Th, α-Ga and fcc Al.", "Our list of phases has no other structure of this formula, so none was compared.", "Thorium has no stable isotope, so this crystal is radioactive."], "values": {"formation_energy_eV_per_atom": -0.648, "energy_above_hull_meV_per_atom": 0, "cohesive_energy_eV_per_atom": 4.77, "band_gap_eV": 0.0, "states_at_fermi_level_per_eV_per_atom": 0.18, "unenhanced_sommerfeld_coefficient_mJ_per_K2_per_mol_of_atoms": 0.43, "density_g_per_cm3": 8.01, "volume_Å3_per_atom": 22.7, "magnetic_order": "none", "formation_energy_with_spin_orbit_eV_per_atom": -0.657, "band_gap_with_spin_orbit_eV": 0.0, "states_at_fermi_level_with_spin_orbit_per_eV_per_atom": 0.15, "dimensions_of_bonding": 3, "is_polar": false, "nearest_neighbours_Å": {"Ga–Al": 2.48, "Th–Al": 3.27}, "neighbours": {"Th": "6 Al at 3.27 Å and 6 Ga at 3.27 Å", "Ga": "3 Al at 2.48 Å and 6 Th at 3.27 Å", "Al": "3 Ga at 2.48 Å and 6 Th at 3.27 Å"}, "lowest_mixture_of_other_formulas": [{"formula": "Th3Ga4Al2", "space_group": "C2/m", "share_of_atoms": 0.5, "formation_energy_eV_per_atom": -0.672, "structure_is_from": "Alexandria"}, {"formula": "Th3Ga2Al4", "space_group": "C2/m", "share_of_atoms": 0.5, "formation_energy_eV_per_atom": -0.593, "structure_is_from": "Alexandria"}], "energy_above_that_mixture_meV_per_atom": -15}, "structure": {"cell": {"a": 4.291, "c": 4.272}, "sites": [["Th", "1a", 0, 0, 0], ["Ga", "1d", "1/3", "2/3", 0.5], ["Al", "1f", "2/3", "1/3", 0.5]], "relaxed_in": "r²SCAN", "before_relaxation": {"source": "a calculated one from the Alexandria database", "space_group": "P-6m2", "cell": {"a": 4.319, "c": 4.234}, "sites": [["Th", "1a", 0, 0, 0], ["Ga", "1d", "1/3", "2/3", 0.5], ["Al", "1f", "2/3", "1/3", 0.5]]}}, "notes_on_the_results": {"notes": ["The relaxed crystal is itself among the listed phases, one from Alexandria.", "No lower state came from starting with parallel spins.", "It has no gap, as the valence and conduction bands overlap, by at least 0.48 eV.", "With spin–orbit coupling it has no gap, as the valence and conduction bands overlap by at least 0.35 eV. Without it there is none, as they overlap by at least 0.48 eV. The two overlaps come from different k-points, so a change in them needn't all be the coupling's."]}, "run_times": {"relaxation_and_ground_state": ["The learned potential PET-MAD, first guess at the structure, which DFT may not use (3 atoms): 9 s on 4 vCPUs (AMD EPYC).", "Our DFT code, r²SCAN single point, 4 runs (3 atoms): from 4 s (162 k-points, spin-polarised) to 8 s (8×8×8 k-mesh, spin-polarised, light settings) on 4 vCPUs, summing to 22 s.", "Our DFT code, r²SCAN relaxation (3 atoms, 9×9×9 k-mesh, 4 steps): 9 s on 4 vCPUs (Intel Xeon).", "Our DFT code, r²SCAN relaxation (3 atoms, 16×16×16 k-mesh, 5 steps): 12 s on 16 vCPUs (Intel Xeon).", "Our DFT code, r²SCAN single point with band energies, 4 runs (3 atoms, 9×9×9 k-mesh): from 3 s (bands at 34 k-points) to 24 s (bands at 795 k-points) on 4 vCPUs, summing to 40 s.", "Our DFT code, r²SCAN single point with density of states (3 atoms, 14×14×14 k-mesh): 7 s on 4 vCPUs (AMD EPYC).", "Our DFT code, r²SCAN+SOC single point with density of states (3 atoms, 14×14×14 k-mesh): 16 s on 16 vCPUs (Intel Xeon).", "Our DFT code, r²SCAN+SOC single point with band energies (3 atoms, 14×14×14 k-mesh, bands at 11 k-points): 14 s on 16 vCPUs (Intel Xeon).", "Together these used 17 vCPU-minutes."]}}